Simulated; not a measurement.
{"formula": "Li2TaO3", "space_group": "Fddd", "property": "band gap", "method": {"name": "HSE06, without phonons or spin–orbit coupling, but for the values that name the coupling", "program": "dft", "known_error": "In our tests on 150 semiconductors to which it gave 1 to 4 eV, HSE06 missed the measured gap by 0.3 eV on average, and was up to about 1 eV too narrow in ionic ones."}, "notes": ["HSE06's band edges were sought on its k-mesh, at points where the ground state's bands lie at or near their edges, and where its own levels pointed to a narrower gap. So a place that symmetry doesn't fix is usually taken from those bands, and is only rough.", "The change that spin–orbit coupling makes to the gap is from HSE06 made self-consistent with it.", "Coordinates of k are in the reciprocal axes of the conventional cell."], "structure": {"origin_choice": 2, "cell": {"a": 6.141, "b": 8.515, "c": 17.503}, "sites": [["Li", "16g", 0.125, 0.125, 0.0472], ["Li", "16g", 0.125, 0.125, 0.3699], ["Ta", "16g", 0.125, 0.125, 0.5498], ["O", "16e", 0.3645, 0.125, 0.125], ["O", "32h", 0.1239, 0.3551, 0.7125]], "relaxed_in": "r²SCAN", "starting_structure": "a calculated one from the Alexandria database"}, "values": {"band_gap_eV": 1.52, "gap_type": "indirect", "valence_top_at": "near k = (0.4, 0, 0)", "conduction_bottom_at": "near k = (0, 0.94, 0)", "least_direct_gap_eV": 1.82, "least_direct_gap_at": "near k = (0.64, 0, 0)", "band_gap_with_spin_orbit_eV": 1.52, "least_direct_gap_with_spin_orbit_eV": 1.82}, "ground_state": {"method": "r²SCAN", "program": "dft", "energy_above_hull_meV_per_atom": 103, "band_gap_eV": 0.75, "band_gap_with_spin_orbit_eV": 0.74, "magnetic_order": "none"}, "run_times": {"this_property": ["HSE06 single point with band energies, 2 runs (24 atoms): 20 s (25 k-points, bands at 2 k-points) and 34 s (75 k-points, bands at 6 k-points) on 16 vCPUs (AMD EPYC).", "HSE06+SOC single point with band energies (24 atoms, 25 k-points, bands at 2 k-points): 2.1 min on 16 vCPUs (AMD EPYC).", "Together these used 48 vCPU-minutes."]}}